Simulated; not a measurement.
{"formula": "SrMoSiO5", "space_group": "C2/c", "property": "shifts of the vibrations at Γ with pressure", "method": {"name": "harmonic modes at Γ, from force constants by displacements in r²SCAN+U, in cells with 2% less and more volume, with the shape and atoms relaxed, in the same magnetic order", "program": "The DFT code, with our own scripts for the modes and their slopes", "known_error": "We haven't tested a magnet's slopes against measurement, but in 14 insulators without moments, half of 62 measured slopes, all under 10 cm⁻¹ per GPa, were met within 0.4."}, "notes": ["A Grüneisen parameter is −d ln ν/d ln V, and a slope is that times the frequency over the bulk modulus, both at zero pressure and 0 K.", "In our tests, two codes' Grüneisen parameters differed by up to 0.15 for lines above 170 cm⁻¹, and mostly by up to 0.4 for those from 90 to 150, and none under 90 was compared. For a line near 90 cm⁻¹ that pressure softens fast, they were −5.9 and −4.4.", "Polar modes are taken at their transverse frequencies.", "The cell's angles change too, so the axes' changes needn't add up to the volume's.", "The remaining notes are on the crystal's structure and ground state.", "The gap in r²SCAN+U may be too narrow, but a U on Mo or W can also open a gap in a crystal that is really a metal.", "r²SCAN+U can choose the wrong magnetic order, or give one to a crystal that really has none."], "values": {"highest_mode_slope_cm-1_per_GPa": 3.5, "highest_mode_gruneisen_parameter": 0.5, "least_gruneisen_parameter_of_modes_from_50_cm-1": -2.6, "modes": [{"frequency_cm-1": 61, "symmetry": "Bg", "allowed_in": "Raman", "gruneisen_parameter": -2.0, "slope_cm-1_per_GPa": -0.9, "kinetic_energy_and_motion": "Sr 93%"}, {"frequency_cm-1": 72, "symmetry": "Bu", "allowed_in": "infrared", "gruneisen_parameter": -0.5, "slope_cm-1_per_GPa": -0.3, "kinetic_energy_and_motion": "Sr 66%, Mo 20%"}, {"frequency_cm-1": 113, "symmetry": "Bg", "allowed_in": "Raman", "gruneisen_parameter": -2.6, "slope_cm-1_per_GPa": -2.3, "kinetic_energy_and_motion": "O 79%, Si 16%; shifts SiO₄ groups"}, {"frequency_cm-1": 142, "symmetry": "Au", "allowed_in": "infrared", "gruneisen_parameter": -0.6, "slope_cm-1_per_GPa": -0.7, "kinetic_energy_and_motion": "Mo 62%, O 29%"}, {"frequency_cm-1": 149, "symmetry": "Ag", "allowed_in": "Raman", "gruneisen_parameter": 1.3, "slope_cm-1_per_GPa": 1.5, "kinetic_energy_and_motion": "Sr 77%, O 18%"}, {"frequency_cm-1": 152, "symmetry": "Bu", "allowed_in": "infrared", "gruneisen_parameter": 1.4, "slope_cm-1_per_GPa": 1.6, "kinetic_energy_and_motion": "Mo 46%, Sr 31%, O 19%"}, {"frequency_cm-1": 159, "symmetry": "Bg", "allowed_in": "Raman", "gruneisen_parameter": 1.5, "slope_cm-1_per_GPa": 1.9, "kinetic_energy_and_motion": "Sr 89%"}, {"frequency_cm-1": 178, "symmetry": "Bu", "allowed_in": "infrared", "gruneisen_parameter": 0.41, "slope_cm-1_per_GPa": 0.6, "kinetic_energy_and_motion": "Sr 35%, Mo 32%, O 31%"}, {"frequency_cm-1": 208, "symmetry": "Au", "allowed_in": "infrared", "gruneisen_parameter": 0.95, "slope_cm-1_per_GPa": 1.5, "kinetic_energy_and_motion": "Sr 55%, Mo 24%, O 19%"}, {"frequency_cm-1": 208, "symmetry": "Bg", "allowed_in": "Raman", "gruneisen_parameter": 1.54, "slope_cm-1_per_GPa": 2.5, "kinetic_energy_and_motion": "O 92%; turns SiO₄ groups"}, {"frequency_cm-1": 233, "symmetry": "Bu", "allowed_in": "infrared", "gruneisen_parameter": 0.05, "slope_cm-1_per_GPa": 0.1, "kinetic_energy_and_motion": "O 48%, Mo 36%, Si 15%; shifts SiO₄ groups"}, {"frequency_cm-1": 254, "symmetry": "Ag", "allowed_in": "Raman", "gruneisen_parameter": 2.15, "slope_cm-1_per_GPa": 4.2, "kinetic_energy_and_motion": "O 72%, Sr 20%"}, {"frequency_cm-1": 260, "symmetry": "Bg", "allowed_in": "Raman", "gruneisen_parameter": -0.32, "slope_cm-1_per_GPa": -0.7, "kinetic_energy_and_motion": "O 80%, Si 18%; turns SiO₄ groups"}, {"frequency_cm-1": 265, "symmetry": "Bu", "allowed_in": "infrared", "gruneisen_parameter": -0.12, "slope_cm-1_per_GPa": -0.2, "kinetic_energy_and_motion": "O 84%"}, {"frequency_cm-1": 283, "symmetry": "Au", "allowed_in": "infrared", "gruneisen_parameter": 0.89, "slope_cm-1_per_GPa": 1.9, "kinetic_energy_and_motion": "O 68%, Mo 29%"}, {"frequency_cm-1": 287, "symmetry": "Bu", "allowed_in": "infrared", "gruneisen_parameter": -0.52, "slope_cm-1_per_GPa": -1.1, "kinetic_energy_and_motion": "O 57%, Mo 41%"}, {"frequency_cm-1": 295, "symmetry": "Ag", "allowed_in": "Raman", "gruneisen_parameter": 0.82, "slope_cm-1_per_GPa": 1.9, "kinetic_energy_and_motion": "O 83%, Si 16%"}, {"frequency_cm-1": 304, "symmetry": "Au", "allowed_in": "infrared", "gruneisen_parameter": -0.24, "slope_cm-1_per_GPa": -0.6, "kinetic_energy_and_motion": "O 57%, Mo 38%"}, {"frequency_cm-1": 315, "symmetry": "Bg", "allowed_in": "Raman", "gruneisen_parameter": 0.45, "slope_cm-1_per_GPa": 1.1, "kinetic_energy_and_motion": "O 80%, Si 18%"}, {"frequency_cm-1": 316, "symmetry": "Bu", "allowed_in": "infrared", "gruneisen_parameter": 0.66, "slope_cm-1_per_GPa": 1.6, "kinetic_energy_and_motion": "O 94%; turns SiO₄ groups"}, {"frequency_cm-1": 320, "symmetry": "Bu", "allowed_in": "infrared", "gruneisen_parameter": 1.47, "slope_cm-1_per_GPa": 3.6, "kinetic_energy_and_motion": "O 58%, Mo 31%"}, {"frequency_cm-1": 326, "symmetry": "Au", "allowed_in": "infrared", "gruneisen_parameter": 1.02, "slope_cm-1_per_GPa": 2.6, "kinetic_energy_and_motion": "O 53%, Mo 36%"}, {"frequency_cm-1": 328, "symmetry": "Bg", "allowed_in": "Raman", "gruneisen_parameter": 0.64, "slope_cm-1_per_GPa": 1.6, "kinetic_energy_and_motion": "O 86%"}, {"frequency_cm-1": 355, "symmetry": "Ag", "allowed_in": "Raman", "gruneisen_parameter": 1.04, "slope_cm-1_per_GPa": 2.9, "kinetic_energy_and_motion": "O 100%; bends SiO₄ groups"}, {"frequency_cm-1": 376, "symmetry": "Au", "allowed_in": "infrared", "gruneisen_parameter": 0.91, "slope_cm-1_per_GPa": 2.6, "kinetic_energy_and_motion": "O 79%, Mo 21%"}, {"frequency_cm-1": 387, "symmetry": "Ag", "allowed_in": "Raman", "gruneisen_parameter": 1.35, "slope_cm-1_per_GPa": 4.0, "kinetic_energy_and_motion": "O 99%"}, {"frequency_cm-1": 435, "symmetry": "Au", "allowed_in": "infrared", "gruneisen_parameter": 0.56, "slope_cm-1_per_GPa": 1.9, "kinetic_energy_and_motion": "O 73%, Mo 26%; bends SiO₄ groups"}, {"frequency_cm-1": 447, "symmetry": "Ag", "allowed_in": "Raman", "gruneisen_parameter": 0.82, "slope_cm-1_per_GPa": 2.8, "kinetic_energy_and_motion": "O 96%; bends SiO₄ groups"}, {"frequency_cm-1": 467, "symmetry": "Au", "allowed_in": "infrared", "gruneisen_parameter": 1.13, "slope_cm-1_per_GPa": 4.1, "kinetic_energy_and_motion": "O 78%, Mo 22%"}, {"frequency_cm-1": 483, "symmetry": "Bu", "allowed_in": "infrared", "gruneisen_parameter": 0.59, "slope_cm-1_per_GPa": 2.2, "kinetic_energy_and_motion": "O 63%, Si 33%; bends SiO₄ groups"}, {"frequency_cm-1": 519, "symmetry": "Bg", "allowed_in": "Raman", "gruneisen_parameter": 0.06, "slope_cm-1_per_GPa": 0.2, "kinetic_energy_and_motion": "O 77%, Si 23%; bends SiO₄ groups"}, {"frequency_cm-1": 527, "symmetry": "Au", "allowed_in": "infrared", "gruneisen_parameter": 0.2, "slope_cm-1_per_GPa": 0.8, "kinetic_energy_and_motion": "O 62%, Si 30%; bends SiO₄ groups"}, {"frequency_cm-1": 540, "symmetry": "Ag", "allowed_in": "Raman", "gruneisen_parameter": 0.31, "slope_cm-1_per_GPa": 1.3, "kinetic_energy_and_motion": "O 73%, Si 27%; bends SiO₄ groups"}, {"frequency_cm-1": 541, "symmetry": "Bu", "allowed_in": "infrared", "gruneisen_parameter": 0.62, "slope_cm-1_per_GPa": 2.6, "kinetic_energy_and_motion": "O 69%, Si 24%; bends SiO₄ groups"}, {"frequency_cm-1": 543, "symmetry": "Bg", "allowed_in": "Raman", "gruneisen_parameter": 0.63, "slope_cm-1_per_GPa": 2.6, "kinetic_energy_and_motion": "O 73%, Si 26%; bends SiO₄ groups"}, {"frequency_cm-1": 611, "symmetry": "Bu", "allowed_in": "infrared", "gruneisen_parameter": 1.98, "slope_cm-1_per_GPa": 9.4, "kinetic_energy_and_motion": "O 90%; stretches Mo–O"}, {"frequency_cm-1": 638, "symmetry": "Bg", "allowed_in": "Raman", "gruneisen_parameter": 1.16, "slope_cm-1_per_GPa": 5.8, "kinetic_energy_and_motion": "O 99%; stretches Mo–O"}, {"frequency_cm-1": 837, "symmetry": "Bu", "allowed_in": "infrared", "gruneisen_parameter": 0.7, "slope_cm-1_per_GPa": 4.5, "kinetic_energy_and_motion": "O 61%, Si 39%; stretches Si–O antisymmetrically"}, {"frequency_cm-1": 847, "symmetry": "Au", "allowed_in": "infrared", "gruneisen_parameter": 0.87, "slope_cm-1_per_GPa": 5.7, "kinetic_energy_and_motion": "O 75%, Si 24%; stretches Si–O"}, {"frequency_cm-1": 848, "symmetry": "Bg", "allowed_in": "Raman", "gruneisen_parameter": 0.64, "slope_cm-1_per_GPa": 4.2, "kinetic_energy_and_motion": "O 60%, Si 40%; stretches Si–O antisymmetrically"}, {"frequency_cm-1": 861, "symmetry": "Bu", "allowed_in": "infrared", "gruneisen_parameter": 1.05, "slope_cm-1_per_GPa": 7.0, "kinetic_energy_and_motion": "O 57%, Si 43%; stretches Si–O antisymmetrically"}, {"frequency_cm-1": 864, "symmetry": "Ag", "allowed_in": "Raman", "gruneisen_parameter": 0.88, "slope_cm-1_per_GPa": 5.9, "kinetic_energy_and_motion": "O 76%, Si 24%; stretches Si–O"}, {"frequency_cm-1": 881, "symmetry": "Au", "allowed_in": "infrared", "gruneisen_parameter": 0.53, "slope_cm-1_per_GPa": 3.6, "kinetic_energy_and_motion": "O 80%, Si 20%; stretches Si–O"}, {"frequency_cm-1": 895, "symmetry": "Bg", "allowed_in": "Raman", "gruneisen_parameter": 0.87, "slope_cm-1_per_GPa": 6.1, "kinetic_energy_and_motion": "O 61%, Si 39%; stretches Si–O antisymmetrically"}, {"frequency_cm-1": 900, "symmetry": "Ag", "allowed_in": "Raman", "gruneisen_parameter": 0.5, "slope_cm-1_per_GPa": 3.5, "kinetic_energy_and_motion": "O 85%, Si 15%; stretches Si–O"}], "bulk_modulus_GPa": 129, "percent_change_of_axes_for_1_percent_of_volume": {"a": 0.46, "b": 0.21, "c": 0.4}}, "structure": {"cell": {"a": 6.795, "b": 9.088, "c": 7.295, "beta": 114.25}, "sites": [["Sr", "4e", 0, 0.3338, 0.25], ["Mo", "4a", 0, 0, 0], ["Si", "4e", 0, 0.6852, 0.25], ["O", "4e", 0, 0.0629, 0.25], ["O", "8f", 0.0975, 0.2145, 0.6197], ["O", "8f", 0.1838, 0.4258, 0.9045]], "relaxed_in": "r²SCAN+U (U = 2.7 eV on Mo)", "starting_structure": "a calculated one from the Alexandria database"}, "ground_state": {"method": "r²SCAN+U", "program": "dft", "energy_above_hull_meV_per_atom": 2, "magnetic_order": "antiferromagnetic"}, "notes_on_the_results": {"notes": ["A separate calculation of its harmonic spectrum, by frozen waves, found no imaginary mode at its own wavevectors."]}, "run_times": {"this_property": ["r²SCAN+U relaxation in a fixed cell, 7 runs (32 atoms, 96 k-points, spin-polarised): from 34 s (2 steps) to 69 s (4 steps) on 16 vCPUs (AMD EPYC), summing to 6.6 min.", "r²SCAN+U finite-difference Γ-point phonons with their ground state, 3 runs (32 atoms, 60 k-points, spin-polarised): 19 to 28 min each on 16 vCPUs (Intel Xeon), summing to 71 min.", "Together these used 21 vCPU-hours."]}}